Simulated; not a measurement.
{"material": "Tb on AlGaN₂(000-1)", "family": "contacts to nitride semiconductors", "design": {"semiconductor": "AlGaN2", "face": "(000-1)", "contact": "Tb"}, "name": "Tb on AlGaN₂(000-1)", "semiconductor": "AlGaN2", "semiconductor_face": "(000-1)", "contact": "Tb", "contact_structure": "hcp", "contact_space_group": "P6_3/mmc", "spin": "none, so any magnetic order is left out", "terminating_element": null, "segregated_element": null, "method": "Periodic cells of alternating semiconductor and contact, each with two interfaces and its own orientation of the contact, which takes the strain. The learned potential PET-MAD chose each cell's endings and arrangement. Our DFT code then relaxed all but the semiconductor's middle in r²SCAN (PAW, 480 eV). That build's own runs of the bulk crystals set its energies and levels against tables of the crystals' lattices, energies of formation and HSE06 band edges. Those tables and the comparison with measurements were made beforehand, with older builds of our DFT code. A barrier joins r²SCAN's Fermi level to the bulk's HSE06 band edges through the electrostatic potential in that middle, with spin–orbit coupling in the valence edge. It is the named face's, and the interface energy is the mean of that face's and the opposite one's. The interface energy is against the bulk semiconductor and the strained contact, whose strain energy is the learned potential's, at the chemical potentials given, which are in the middle of any range that is left free, and against the pure element for any added atoms. That with no reservoir has each cell at the potentials that favour it least, of those that the two crystals allow with the difference between the two mixed elements held as given. A relaxation has settled once its forces are under 0.12 eV/Å and the next step promises under 0.03 eV, or once they are under 0.35 eV/Å and two steps have gained under 0.03 eV.", "check_against_measurements": {"summary": "This method failed its comparison with measurements on such contacts. Against published electron barriers of 13 contacts on GaN and AlN, it was 1.16 eV off (root mean square), though studies of n-type and p-type layers differ by more than that among themselves. Within one study, the difference between two contacts was 1.00 eV off, which is worse than the 0.42 eV of predicting none. AlGaN₂, BN, most compounds and interface energies are unchecked. That comparison came before the search was made to favour stoichiometric faces, and a rerun of most of its cases was still worse than predicting none. The calculated gaps of GaN and AlN are 3.15 and 5.61 eV, against a measured 3.43 (Liu et al., MRS Proceedings) and 6.02 (Physical Review B 82, 075208, 2010). So these values are this method's, and aren't known to be a real contact's.", "properties": {}}, "notes": ["across this face the ordered alloy is a stack of pure planes, and each face is tried with only three of its four endings, so which parent compound's layer the contact meets, and a surplus of up to a plane, needn't be a preference", "on this polar face the barrier is rough, as the potential's slope in the semiconductor's middle is followed in a straight line to the face", "the 4f electrons of Tb are held in the core, as for a trivalent atom", "every interface is clean and at 0 K; the search lets the outer 3 to 4 Å of each crystal mix, which for a reactive metal can take up most or all of the contact, as that may be only 11 Å thick", "the search is short and can miss the lowest arrangement, and the barriers have no image lowering or band bending", "the k-mesh is shifted to leave out the zone's centre, so states at a band's very edge aren't sampled; a negative barrier means that the Fermi level lies in the band, and its size is rough", "VASP supplied the band edges' small steps from the k-mesh to the true extrema, and the spin–orbit shift", "the learned potential was given Y in place of Tb", "the two mixed elements' chemical potentials differ as the energies of formation of AlN and GaN do, or as nearly as the contact allows", "in choosing the cells, any more or less N than a stoichiometric face has was priced at whichever end of the semiconductor's range of chemical potentials favours it least", "AlGaN₂ is an ordered crystal, which stands for the alloy with equal parts", "the search could add or remove outer atoms, so the element that meets the contact needn't be the one that usually ends this face"], "caution": "Some of these results are doubtful; see the notes after them.", "electron_barrier_eV": 2.04, "hole_barrier_eV": 2.14, "hse06_band_gap_eV": 4.18, "interface_energy_J_per_m2": -2.12, "interface_energy_with_no_reservoir_J_per_m2": -1.22, "values_are": "means over the cells", "cells_without_a_result": 0, "barrier_standard_error_eV": 0.27, "barrier_standard_error_is": "from the 0.27 eV by which such a contact's cells usually scatter", "chemical_potentials_against_the_elements_eV": {"Al": -2.6, "Ga": -0.65, "N": -0.65, "Tb": 0.0}, "cells": [{"contact_face": "(0001)", "contact_strains_percent": [-0.6, -0.6], "area_angstrom2": 34.3, "formula": "Al16Ga17N39Tb17", "electron_barrier_eV": 2.04, "hole_barrier_eV": 2.14, "interface_energy_J_per_m2": -2.12, "rough_electron_barrier_at_the_opposite_face_eV": 0.52, "depth_of_the_deepest_atom_whose_bonding_differs_from_the_bulks_angstrom": 5.1, "k_mesh": [6, 6, 1], "largest_force_eV_per_angstrom": 0.055, "relaxation_settled": true, "thickest_mixed_layer_angstrom": 4.3, "contact_atoms": 17, "contact_atoms_over_3.6_angstrom_from_the_semiconductors": 4, "structure_from_the_learned_potential": {"lattice_angstrom": [[6.291, 0.0, 0.0], [3.145, 5.448, 0.0], [-1.152, 0.814, 38.238]], "species": ["N", "N", "Tb", "Tb", "Tb", "N", "N", "Tb", "Tb", "Tb", "N", "N", "N", "Ga", "Ga", "N", "Ga", "N", "N", "Ga", "Al", "Al", "Al", "Al", "N", "N", "N", "N", "Ga", "Ga", "Ga", "Ga", "N", "N", "N", "N", "Al", "Al", "Al", "Al", "N", "N", "N", "N", "Ga", "Ga", "Ga", "Ga", "N", "N", "N", "N", "Al", "Al", "Al", "Al", "N", "N", "N", "N", "Ga", "Ga", "Ga", "Ga", "N", "N", "N", "N", "Al", "Al", "Al", "Al", "N", "N", "N", "N", "Tb", "Tb", "Ga", "N", "Tb", "Tb", "Tb", "Tb", "Tb", "Tb", "Tb", "Tb", "Tb"], "cartesian_positions_angstrom": [[5.82, 4.021, -14.761], [2.678, 2.273, -14.754], [3.723, 0.422, -14.051], [6.874, 2.198, -14.018], [3.732, 4.101, -14.007], [5.536, 0.429, -12.771], [0.54, 0.426, -12.253], [5.265, 2.119, -10.828], [8.364, 4.209, -10.837], [1.944, 0.401, -10.52], [3.119, 2.344, -10.066], [6.284, 3.942, -10.004], [2.992, 5.889, -9.397], [3.133, 2.713, -8.225], [6.281, 3.637, -8.085], [4.778, 2.612, -7.339], [5.016, 0.644, -7.741], [3.126, 0.003, -7.334], [7.788, 2.644, -7.308], [1.196, 0.671, -7.505], [-0.006, -0.003, -5.31], [7.861, 2.742, -5.391], [6.3, 5.434, -5.39], [4.724, 2.722, -5.415], [4.706, 0.908, -4.826], [6.288, 3.628, -4.84], [1.591, 0.915, -4.83], [3.15, 3.623, -4.846], [4.718, 0.908, -2.846], [6.291, 3.632, -2.846], [1.573, 0.908, -2.846], [3.145, 3.632, -2.846], [0.0, 0.0, -2.178], [7.864, 2.724, -2.178], [6.291, 5.448, -2.178], [4.718, 2.724, -2.178], [0.0, 0.0, -0.286], [7.864, 2.724, -0.286], [6.291, 5.448, -0.286], [4.718, 2.724, -0.286], [4.718, 0.908, 0.286], [6.291, 3.632, 0.286], [1.573, 0.908, 0.286], [3.145, 3.632, 0.286], [4.718, 0.908, 2.252], [6.291, 3.632, 2.252], [1.573, 0.908, 2.252], [3.145, 3.632, 2.252], [0.0, 0.0, 2.919], [7.864, 2.724, 2.919], [6.291, 5.448, 2.919], [4.718, 2.724, 2.919], [0.0, -0.0, 4.804], [7.866, 2.726, 4.813], [6.293, 5.449, 4.812], [4.718, 2.724, 4.803], [4.724, 0.912, 5.402], [6.285, 3.629, 5.385], [1.568, 0.904, 5.383], [3.152, 3.635, 5.401], [1.56, 0.9, 7.326], [6.273, 3.624, 7.33], [4.732, 0.921, 7.359], [3.163, 3.64, 7.358], [1.573, 2.726, 7.952], [3.147, 0.002, 7.963], [6.289, 0.001, 8.079], [4.717, 2.725, 8.091], [7.831, 2.708, 9.789], [6.262, 5.428, 9.803], [0.044, 0.031, 9.981], [4.758, 2.746, 10.012], [1.627, 0.946, 10.475], [6.353, 3.664, 10.491], [3.079, 3.593, 10.638], [4.66, 0.881, 10.651], [7.767, 4.441, 12.21], [2.896, 1.683, 12.278], [4.776, 4.658, 13.778], [7.977, 2.924, 13.879], [6.45, 1.565, 14.653], [3.332, 2.853, 15.401], [6.99, 4.743, 15.421], [8.856, 4.904, 18.286], [2.532, 1.214, 18.302], [5.711, 3.019, 18.204], [4.666, 1.244, 20.967], [7.8, 3.058, 21.273], [4.661, 4.851, 21.264]]}, "structure_relaxed_in_r2scan": {"lattice_angstrom": [[6.291, 0.0, 0.0], [3.145, 5.448, 0.0], [-1.288, 0.93, 38.216]], "species": ["N", "N", "Tb", "Tb", "Tb", "N", "N", "Tb", "Tb", "Tb", "N", "N", "N", "Ga", "Ga", "N", "Ga", "N", "N", "Ga", "Al", "Al", "Al", "Al", "N", "N", "N", "N", "Ga", "Ga", "Ga", "Ga", "N", "N", "N", "N", "Al", "Al", "Al", "Al", "N", "N", "N", "N", "Ga", "Ga", "Ga", "Ga", "N", "N", "N", "N", "Al", "Al", "Al", "Al", "N", "N", "N", "N", "Ga", "Ga", "Ga", "Ga", "N", "N", "N", "N", "Al", "Al", "Al", "Al", "N", "N", "N", "N", "Tb", "Tb", "Ga", "N", "Tb", "Tb", "Tb", "Tb", "Tb", "Tb", "Tb", "Tb", "Tb"], "cartesian_positions_angstrom": [[5.747, 4.019, -14.847], [2.604, 2.26, -14.808], [3.64, 0.408, -14.025], [6.777, 2.184, -14.07], [3.648, 4.106, -14.064], [5.476, 0.418, -12.754], [0.457, 0.4, -12.212], [5.31, 2.098, -10.818], [8.389, 4.164, -10.847], [1.986, 0.371, -10.572], [3.142, 2.318, -10.054], [6.314, 3.913, -9.974], [3.035, 5.859, -9.353], [3.136, 2.754, -8.23], [6.294, 3.616, -8.074], [4.779, 2.592, -7.328], [4.991, 0.606, -7.733], [3.15, -0.024, -7.325], [7.792, 2.601, -7.304], [1.203, 0.622, -7.598], [-0.006, 0.001, -5.344], [7.86, 2.728, -5.408], [6.295, 5.433, -5.4], [4.72, 2.722, -5.424], [4.706, 0.913, -4.8], [6.287, 3.624, -4.824], [1.586, 0.912, -4.798], [3.146, 3.628, -4.839], [4.718, 0.908, -2.846], [6.291, 3.632, -2.846], [1.573, 0.908, -2.846], [3.145, 3.632, -2.846], [0.0, 0.0, -2.178], [7.864, 2.724, -2.178], [6.291, 5.448, -2.178], [4.718, 2.724, -2.178], [0.0, 0.0, -0.286], [7.864, 2.724, -0.286], [6.291, 5.448, -0.286], [4.718, 2.724, -0.286], [4.718, 0.908, 0.286], [6.291, 3.632, 0.286], [1.573, 0.908, 0.286], [3.145, 3.632, 0.286], [4.718, 0.908, 2.252], [6.291, 3.632, 2.252], [1.573, 0.908, 2.252], [3.145, 3.632, 2.252], [0.0, 0.0, 2.919], [7.864, 2.724, 2.919], [6.291, 5.448, 2.919], [4.718, 2.724, 2.919], [0.008, -0.007, 4.815], [7.873, 2.718, 4.824], [6.301, 5.442, 4.823], [4.726, 2.718, 4.815], [4.733, 0.905, 5.389], [6.295, 3.622, 5.376], [1.578, 0.897, 5.374], [3.16, 3.628, 5.389], [1.58, 0.883, 7.338], [6.293, 3.609, 7.342], [4.75, 0.905, 7.366], [3.18, 3.624, 7.367], [1.594, 2.708, 7.938], [3.168, -0.014, 7.947], [6.309, -0.015, 8.055], [4.736, 2.709, 8.065], [7.861, 2.684, 9.804], [6.297, 5.406, 9.817], [0.062, 0.007, 9.986], [4.783, 2.718, 10.014], [1.651, 0.915, 10.452], [6.377, 3.637, 10.454], [3.112, 3.574, 10.586], [4.694, 0.856, 10.601], [7.805, 4.412, 12.287], [2.928, 1.641, 12.328], [4.795, 4.425, 13.394], [7.954, 2.784, 13.845], [6.409, 1.525, 14.782], [3.243, 3.156, 15.403], [6.697, 4.936, 15.406], [8.612, 5.128, 18.223], [2.313, 1.436, 18.276], [5.474, 3.23, 18.197], [4.504, 1.367, 20.905], [7.642, 3.184, 21.185], [4.491, 5.004, 21.156]]}}], "notes_on_the_results": {"notes": ["in cell 1 one or more of the contact's atoms have at least four N neighbours, as in their nitride, which the mixed layer's thickness can miss; the barrier is that of this reacted interface", "in cell 1 the two interfaces together hold much more N than the semiconductor's formula gives, as the search could add and remove atoms; a real contact with less N to draw on could have another barrier", "in its cell the two crystals have mixed, so the interface isn't abrupt: the barrier there is that of the mixed layer found, and not of the contact's own crystal and face, and the interface energy includes the heat of that reaction, as far as this thin cell and short search let it go", "the search could add or remove atoms at the chemical potentials given, as if from a reservoir, and the interface energy includes what that gained; had the two crystals been their only source, with pure elements left over or the alloy's proportions shifted, the same cells would give −1.22 J/m², or less if those elements reacted in turn", "the bulk lattices, and any relaxation that isn't's, with its printed forces, are from older builds, which hold a lanthanide's 4f shell in the core by other PAW files: pslibrary's, with an added f projector"]}, "run_times": ["structure search with the learned potential PET-MAD (89 atoms): 459 s on 16 vCPUs (AMD EPYC).", "r²SCAN relaxation in our DFT code (89 atoms): 262 s on 16 vCPUs (AMD EPYC).", "r²SCAN single point of a contact's cell in our DFT code (89 atoms): 71 s on 16 vCPUs (AMD EPYC).", "r²SCAN single point of the bulk semiconductor in our DFT code (4 atoms): 4 s on 16 vCPUs (AMD EPYC).", "r²SCAN single points of the bulk references in our DFT code, 2 runs (2 to 4 atoms): 5 s each on 8 vCPUs (AMD EPYC, Intel Xeon).", "r²SCAN single points of the bulk references in our DFT code, 3 runs (1 to 4 atoms): 4 to 7 s each on 16 vCPUs (AMD EPYC)."]}